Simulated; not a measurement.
{"formula": "NbWSeS3", "space_group": "Pm", "property": "relaxed structure and formation energy", "method": {"name": "r²SCAN+rVV10", "program": "dft", "known_error": "On layered crystals in our tests, it missed measured formation enthalpies by 0.08 eV per atom and volumes by 1.9% on average. Its competing phases and elements may have used one too. Put on one zero, their energies agreed within 0.13 meV per atom in nine of ten, but about one magnetic run in fifty ended in another state."}, "notes": ["A learned potential took the relaxation's first steps, and DFT finished it. No distortion of lower symmetry was looked for, except any that an order of spins or orbitals brings, so the crystal may be unstable against one.", "The values with spin–orbit coupling rest on a further run, with no atom moved. All the others leave it out.", "The hull is built from a list of measured and predicted phases of these elements, in the same method. Most of those were relaxed by a learned potential and then loosely by DFT, which in a few left the potential's cell as it was.", "In our tests the cohesive energies of 22 transition metals missed by 0.4 eV per atom on average, and a compound carries its elements' errors in proportion.", "The states at the Fermi level are averaged over about 0.1 eV.", "A label such as S1 counts that element's sites, in the structure's order.", "The formation energy is relative to bcc Nb, bcc W, trigonal Se and orthorhombic S₈.", "Our list of phases has no other structure of this formula, so none was compared."], "values": {"formation_energy_eV_per_atom": -0.994, "energy_above_hull_meV_per_atom": 27, "cohesive_energy_eV_per_atom": 5.51, "band_gap_eV": 0.0, "states_at_fermi_level_per_eV_per_atom": 0.38, "unenhanced_sommerfeld_coefficient_mJ_per_K2_per_mol_of_atoms": 0.89, "density_g_per_cm3": 6.44, "volume_Å3_per_atom": 19.42, "magnetic_order": "none", "formation_energy_with_spin_orbit_eV_per_atom": -0.986, "band_gap_with_spin_orbit_eV": 0.0, "states_at_fermi_level_with_spin_orbit_per_eV_per_atom": 0.38, "dimensions_of_bonding": 2, "is_polar": true, "nearest_neighbours_Å": {"W–S": 2.4, "Nb–S": 2.45, "W–Se": 2.54}, "neighbours": {"Nb": "5 S (4 at 2.45 and 1 at 2.48 Å), 1 Se at 2.60 Å, 4 W (2 at 3.20 and 2 at 3.39 Å) and 2 Nb at 3.29 Å [NbS₅Se trigonal prism]", "W": "4 S (1 at 2.40, 1 at 2.41 and 2 at 2.42 Å), 2 Se at 2.54 Å, 4 Nb (2 at 3.20 and 2 at 3.39 Å) and 2 W at 3.29 Å [WS₄Se₂ trigonal prism]", "Se": "2 W at 2.54 Å and 1 Nb at 2.60 Å", "S1": "2 W at 2.42 Å and 1 Nb at 2.48 Å", "S2": "1 W at 2.41 Å and 2 Nb at 2.45 Å", "S3": "1 W at 2.40 Å and 2 Nb at 2.45 Å"}, "lowest_mixture_of_other_formulas": [{"formula": "WS2", "space_group": "P6_3/mmc", "share_of_atoms": 0.5, "formation_energy_eV_per_atom": -0.916, "structure_is_from": "the Materials Project"}, {"formula": "Nb3S5", "space_group": "P1", "share_of_atoms": 0.267, "formation_energy_eV_per_atom": -1.335, "structure_is_from": "the Materials Project"}, {"formula": "NbSe3", "space_group": "P2_1/m", "share_of_atoms": 0.133, "formation_energy_eV_per_atom": -0.801, "structure_is_from": "the Materials Project"}, {"formula": "NbSe2", "space_group": "P6_3/mmc", "share_of_atoms": 0.1, "formation_energy_eV_per_atom": -1.009, "structure_is_from": "the Materials Project"}], "energy_above_that_mixture_meV_per_atom": 27}, "structure": {"cell": {"a": 5.713, "b": 3.295, "c": 6.476, "beta": 107.09}, "sites": [["Nb", "1a", 0, 0, 0], ["W", "1b", 0.4811, 0.5, 0.0006], ["Se", "1a", 0.7424, 0, 0.271], ["S", "1a", 0.5718, 0, 0.7607], ["S", "1b", 0.0772, 0.5, 0.747], ["S", "1b", 0.2454, 0.5, 0.2525]], "relaxed_in": "r²SCAN+rVV10", "before_relaxation": {"source": "a calculated one, made by putting other elements into a structure from the Materials Project or the Crystallography Open Database and relaxing it with the learned potential PET-OMat", "space_group": "Pm", "cell": {"a": 5.722, "b": 3.302, "c": 7.009, "beta": 105.82}, "sites": [["Nb", "1a", 0, 0, 0], ["W", "1b", 0.489, 0.5, 0.0013], ["Se", "1a", 0.7416, 0, 0.255], ["S", "1a", 0.5806, 0, 0.7778], ["S", "1b", 0.0909, 0.5, 0.7659], ["S", "1b", 0.245, 0.5, 0.2332]]}}, "notes_on_the_results": {"notes": ["Through its 1 Se and 5 S, Nb shares edges with 2 Nb and 4 W. Through its 2 Se and 4 S, W shares edges with 4 Nb and 2 W.", "The strongest bonds, judged by their lengths, form layers, and the shortest contact between those is Se–S at 3.52 Å.", "No lower state came from starting with parallel or opposed spins. The first, coarse run had moments, which died in the relaxation."]}, "run_times": {"relaxation_and_ground_state": ["r²SCAN+rVV10 single point, 9 runs (6 atoms): from 11 s (288 k-points, light settings) to 26 s (270 k-points, spin-polarised, light settings) on 4 vCPUs (AMD EPYC), summing to 2.4 min.", "r²SCAN+rVV10 single point, 4 runs (12 atoms, spin-polarised, light settings): from 11 s (147 k-points) to 17 s (144 k-points) on 16 vCPUs (AMD EPYC), summing to 60 s.", "r²SCAN+rVV10 relaxation, 3 runs (6 atoms): from 18 s (756 k-points, 7 steps) to 36 s (288 k-points, spin-polarised, 8 steps) on 16 vCPUs (AMD EPYC), summing to 86 s.", "r²SCAN+rVV10 single point with band energies (6 atoms, 384 k-points, bands at 516 k-points): 16 s on 16 vCPUs (AMD EPYC).", "r²SCAN+rVV10 single point with density of states (6 atoms, 180 k-points, 1,440-point k-mesh for the density of states): 10 s on 16 vCPUs (AMD EPYC).", "r²SCAN+rVV10+SOC single point with density of states (6 atoms, 180 k-points, 1,440-point k-mesh for the density of states): 25 s on 16 vCPUs (AMD EPYC).", "Together these used 62 vCPU-minutes."]}}